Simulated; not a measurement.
{"formula": "LiNiSnO4", "space_group": "Imma", "property": "band gap", "method": {"name": "HSE06, without phonons or spin–orbit coupling, but for the values that name the coupling", "program": "dft", "known_error": "In our tests on 44 magnetic insulators of 3d metals, HSE06 missed the measured gap, mostly an edge of absorption, by 0.7 eV on average, and was usually too wide."}, "notes": ["The least direct gap is taken within one spin.", "HSE06's band edges were sought on its k-mesh, at points where the ground state's bands lie at or near their edges, and where its own levels pointed to a narrower gap. So a place that symmetry doesn't fix is usually taken from those bands, and is only rough.", "HSE06 can hold up moments and open a false gap in a compound that is really a metal, as many with one d electron or a mixed valence are.", "That is with the moments along c, and is only an estimate, since a magnet's band edges may be other states in the two methods.", "Coordinates of k are in the reciprocal axes of the conventional cell.", "The remaining notes are on the crystal's structure and ground state.", "r²SCAN+U can choose the wrong magnetic order, or give one to a crystal that really has none."], "caution": "The crystal's structure or ground state is in some doubt; see the notes after the results.", "structure": {"cell": {"a": 5.716, "b": 6.155, "c": 8.746}, "sites": [["Li", "4e", 0, 0.25, 0.6275], ["Ni", "4c", 0.25, 0.25, 0.25], ["Sn", "4a", 0, 0, 0], ["O", "8h", 0, 0.0419, 0.2387], ["O", "8i", 0.2372, 0.25, 0.0042]], "relaxed_in": "r²SCAN+U (U = 2.4 eV on Ni)", "starting_structure": "a calculated one from the Materials Project"}, "values": {"band_gap_eV": 2.05, "gap_type": "indirect", "valence_top_at": "Γ", "conduction_bottom_at": "near k = (0.44, 0.5, 0.5)", "least_direct_gap_eV": 2.38, "least_direct_gap_at": "near k = (0.5, 0.33, 0.5)", "band_gap_with_spin_orbit_eV": 2.05, "sizes_of_the_largest_moments_within_atomic_spheres_μB": {"Ni": 0.91}}, "ground_state": {"method": "r²SCAN+U", "program": "dft", "energy_above_hull_meV_per_atom": 40, "band_gap_eV": 0.54, "band_gap_with_spin_orbit_eV": 0.54, "magnetic_order": "ferromagnetic"}, "notes_on_the_results": {"notes": ["Both edges belong to the majority spin.", "Spin–orbit coupling doesn't change the gap in r²SCAN+U on this structure, and so is taken not to change HSE06's.", "The remaining notes are on the crystal's structure and ground state.", "Learned potentials relaxed some other structures of this formula and put them higher, and DFT didn't calculate them, so one may still be lower."]}, "run_times": {"this_property": ["HSE06 single point with band energies (14 atoms, 48 k-points, bands at 6 k-points, spin-polarised): 42 s on 16 vCPUs (Intel Xeon Platinum 8488C)."]}}